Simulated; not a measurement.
{"material": "amorphous Sn₅₆Al₃₉In₅ oxide", "nominal_atomic_percent": {"Al": 14.03, "In": 1.8, "O": 64.03, "Sn": 20.14}, "how_its_cells_were_made": "The learned potential PET-MAD-S 1.6 cooled 6 melts of about 100 atoms (starting temperature 3300 to 3700 K) at 74 to 82 K/ps, with its pressure corrected to DFT's, to 45% of their starting temperature, and then to 300 K in a few ps. VASP, in r²SCAN+rVV10 without spin, then relaxed each glass's atoms and volume at 0 K. Springs kept the hot anions from pairing. So fast a quench leaves more disorder than a real glass has, and the composition may really crystallise or unmix.", "cell": "Number 5 of 6. One cell's values scatter about the glass's.", "atoms_in_the_cell": {"Al": 15, "In": 1, "O": 66, "Sn": 21}, "structure": {"method": "A learned potential's quench, last relaxed in r²SCAN+rVV10 by our DFT code.", "cubic_cell_side_angstrom": 10.686, "positions_angstrom": {"Al": [[7.58, 3.83, 5.2], [10.17, 5.39, 6.3], [3.28, 3.14, 5.05], [5.87, 0.88, 4.21], [4.23, 1.47, 6.95], [8.84, 0.97, 4.13], [2.27, 9.66, 1.32], [1.28, 5.06, 3.81], [0.56, 6.72, 0.69], [9.17, 10.65, 1.43], [1.63, 3.13, 7.74], [3.15, 6.92, 1.98], [4.62, 3.04, 2.3], [9.0, 6.03, 3.34], [6.14, 0.73, 1.12]], "In": [[0.23, 7.71, 8.03]], "O": [[2.42, 3.43, 9.34], [3.44, 2.81, 1.01], [5.36, 1.47, 2.57], [6.23, 9.61, 1.69], [10.27, 6.42, 2.14], [2.03, 1.94, 4.36], [7.35, 6.57, 2.35], [3.62, 8.56, 1.51], [3.54, 0.93, 8.6], [5.45, 7.03, 10.47], [4.61, 10.03, 4.27], [3.8, 8.43, 9.33], [6.09, 3.98, 2.04], [9.66, 2.49, 3.21], [3.05, 2.87, 6.79], [2.36, 6.08, 0.57], [0.67, 1.66, 8.16], [6.29, 7.66, 4.37], [9.62, 10.48, 10.44], [2.28, 4.71, 5.25], [9.78, 0.92, 5.59], [8.16, 4.25, 0.64], [10.37, 5.35, 4.45], [0.75, 6.82, 6.21], [8.94, 8.68, 8.18], [8.05, 6.56, 10.32], [7.42, 10.42, 4.06], [8.34, 5.41, 6.03], [7.86, 2.93, 6.68], [9.84, 5.89, 8.04], [9.16, 2.95, 9.07], [1.35, 3.84, 2.49], [9.11, 7.79, 4.01], [2.17, 6.22, 8.36], [4.7, 6.14, 2.12], [1.97, 6.6, 3.27], [0.93, 9.68, 8.23], [6.88, 9.37, 9.74], [1.04, 8.42, 1.6], [5.32, 2.5, 8.03], [6.48, 7.84, 7.05], [4.1, 6.82, 4.96], [4.72, 0.28, 0.16], [2.14, 10.33, 10.44], [0.66, 2.0, 0.62], [8.06, 4.56, 3.64], [7.16, 4.71, 8.73], [2.19, 0.25, 2.5], [8.11, 0.8, 8.1], [6.28, 2.16, 10.49], [8.73, 8.95, 1.5], [4.64, 5.86, 7.55], [7.34, 2.2, 4.21], [10.1, 0.12, 2.9], [1.39, 9.16, 4.62], [3.32, 8.34, 6.74], [10.57, 7.7, 10.1], [2.99, 0.2, 6.42], [0.17, 5.03, 10.63], [6.01, 4.7, 5.47], [4.1, 3.96, 3.68], [4.72, 1.84, 5.24], [7.87, 1.15, 1.54], [0.19, 3.74, 6.84], [4.83, 4.57, 10.24], [5.66, 10.31, 6.8]], "Sn": [[9.62, 2.06, 7.14], [1.7, 3.86, 0.48], [7.95, 3.09, 2.26], [5.41, 5.72, 3.87], [0.79, 1.8, 2.71], [4.31, 2.35, 9.86], [7.41, 8.59, 3.02], [2.77, 6.36, 6.41], [8.71, 8.44, 10.21], [5.09, 9.0, 0.11], [0.37, 8.01, 3.45], [7.18, 2.59, 8.68], [0.59, 0.51, 9.73], [6.46, 5.55, 0.7], [3.89, 6.19, 9.42], [2.67, 10.65, 4.49], [5.05, 8.6, 5.69], [7.28, 9.68, 7.78], [6.66, 5.83, 7.13], [2.9, 9.76, 8.15], [9.12, 4.94, 9.61]]}}, "density": {"method": "The volume that VASP's r²SCAN+rVV10 gave after the learned potential's quench.", "known_error": "It was 4% from the measured density (root mean square) in 45 oxide glasses and dense films.", "g_per_cm3": 5.54}, "thermal_conductivity": {"method": "Calculated by the harmonic theory of Allen and Feldman, in r²SCAN+rVV10 without spin, by our plane-wave PAW DFT code. That relaxed the cell's atoms again at its volume, to 0.003 eV/Å, and found its force constants by perturbation theory, at 500 eV and Γ. They were interpolated to 4×4×4 wavevectors, with the long-ranged forces of the Born charges. A mode's diffusivity sums its couplings to the others by the heat flux, and we gave that sum's delta function a Gaussian's standard deviation of 1.3 meV, which is four spacings of the lower half of the modes. The modes have Bose–Einstein statistics, and the structure is frozen at every temperature. Anharmonicity, the long free paths of sound waves, any electrons' heat and a film's interfaces are left out.", "known_error": "It usually reads low, and it failed its check on films. For about 55 bulk oxide glasses at room temperature, it gave a median 0.8 of the measured value, and 0.65 to 1.1 for eight in ten. About a quarter of those were measured as diffusivities, which we multiplied by our own heat capacities. For 19 oxide and nitride films the median was 0.8 too, but that range was 0.5 to 1.6, and it predicted the changes between one laboratory's films no better than assuming none. In–Zn and In–Ga–Zn oxides read 0.45 to 0.75, and no oxide of Hf or Zr could be checked. Other temperatures are nearly unchecked, and the cold values can be much lower still, as Si₃N₄'s was at 100 K.", "at_300_k_w_per_m_k": 0.863, "along_x_y_and_z_at_300_k_w_per_m_k": [0.87, 0.85, 0.87], "by_temperature_w_per_m_k": {"100 K": 0.405, "150 K": 0.575, "200 K": 0.703, "250 K": 0.796, "300 K": 0.863, "400 K": 0.949, "500 K": 0.998, "600 K": 1.03}}, "dielectric_response": {"method": "Perturbation theory in r²SCAN+rVV10 by our DFT code, on a shifted 2×2×2 mesh, with the ions' part from the harmonic modes at Γ. One soft mode can dominate that part in a cell.", "known_error": "These weren't themselves checked against measurements. In 356 oxide cells both constants were a median 2% above those of a method in VASP, whose static constant erred by about 25% against measured oxides. That one was 1.6 to 1.8 times too high for five of nine films with much La or Zr, and only 0.4 to 0.6 of the four highest measured constants, those of Nb₂O₅, SrTa₂O₆, LaLuO₃ and a bismuth borate.", "electronic_dielectric_constant": 3.78, "static_dielectric_constant": 13.1, "mean_born_charges_e": {"Al": 2.91, "In": 3.37, "O": -2.0, "Sn": 4.05}}, "run_times": ["r²SCAN+rVV10 relaxation, perturbation theory with a field and Allen–Feldman sums in our DFT code (103 atoms): 539 s on 16 vCPUs (AMD EPYC)."]}